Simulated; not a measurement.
{"formula": "BaTiO3", "space_group": "R3m", "property": "relaxed structure and formation energy", "method": {"name": "r²SCAN", "program": "dft", "known_error": "On oxides and halides in our tests, it missed measured formation enthalpies by 0.07 eV per atom and volumes by 1% on average. Its competing phases and elements may have used one too. Put on one zero, their energies agreed within 0.13 meV per atom in nine of ten, but about one magnetic run in fifty ended in another state."}, "notes": ["A learned potential took the relaxation's first steps, and DFT finished it. No distortion of lower symmetry was looked for, except any that an order of spins or orbitals brings, so the crystal may be unstable against one.", "The hull is built from a list of measured and predicted phases of these elements, in the same method. Most of those were relaxed by a learned potential and then loosely by DFT, which in a few left the potential's cell as it was.", "In our tests the cohesive energies of 22 transition metals missed by 0.4 eV per atom on average, and a compound carries its elements' errors in proportion.", "The formation energy is relative to bcc Ba, ω-Ti (lower in r²SCAN than its usual form) and O₂ molecules.", "The gap in r²SCAN is typically 20 to 30% too narrow, by our tests."], "structure": {"cell": {"a": 5.68, "c": 6.994}, "sites": [["Ba", "3a", 0, 0, 0], ["Ti", "3a", 0, 0, 0.4865], ["O", "9b", 0.1635, 0.8365, 0.3496]], "relaxed_in": "r²SCAN", "before_relaxation": {"source": "a measured one from the Crystallography Open Database", "space_group": "R3m", "cell": {"a": 5.655, "c": 6.955}, "sites": [["Ba", "3a", 0, 0, 0], ["Ti", "3a", 0, 0, 0.4893], ["O", "9b", 0.1638, 0.8362, 0.3475]]}}, "values": {"formation_energy_eV_per_atom": -3.408, "energy_above_hull_meV_per_atom": 0, "cohesive_energy_eV_per_atom": 6.46, "band_gap_eV": 2.87, "gap_is_direct": false, "least_direct_gap_eV": 3.24, "density_g_per_cm3": 5.94, "volume_Å3_per_atom": 13.03, "magnetic_order": "none", "dimensions_of_bonding": 3, "is_polar": true, "nearest_neighbours_Å": {"Ti–O": 1.87, "Ba–O": 2.78}, "neighbours": {"Ba": "12 O (3 at 2.78, 6 at 2.84 and 3 at 2.93 Å) [BaO₁₂ cuboctahedron]", "Ti": "6 O (3 at 1.87 and 3 at 2.16 Å) [TiO₆ octahedron, uneven bonds, angles 84 to 96°]", "O": "2 Ti at 1.87 and 2.16 Å (171° apart) and 4 Ba (1 at 2.78, 2 at 2.84 and 1 at 2.93 Å)"}, "shortest_distances_of_other_pairs_Å": {"Ba–Ti": 3.4}, "lowest_mixture_of_other_formulas": [{"formula": "Ba4Ti3O10", "space_group": "Fmm2", "share_of_atoms": 0.68, "formation_energy_eV_per_atom": -3.355, "structure_is_from": "the Materials Project"}, {"formula": "BaTi2O5", "space_group": "Pnma", "share_of_atoms": 0.32, "formation_energy_eV_per_atom": -3.394, "structure_is_from": "the Materials Project"}], "energy_above_that_mixture_meV_per_atom": -41}, "measured": ["Measured at 100 K: a = 5.655 Å and c = 6.955 Å (Kwei et al., The Journal of Physical Chemistry, 1993; COD 9016624). The relaxed volume is 1.4% larger. In the measured cell, the relaxed fractional coordinates put every atom within 0.03 Å of its measured place.", "The measured bulk modulus is 124 GPa, with its pressure derivative fixed at 4, at 175 K, by neutron diffraction under pressure, on a powder (Bull et al., 2021).", "The measured highest Raman-active phonon that isn't an LO mode is 522 cm⁻¹, at a low temperature, by Raman spectroscopy, on a single crystal (Tenne et al., Physical Review B, 2004).", "Measured on BaTiO3 (P4mm): band gap 3.3 eV (n-type).", "Measured on BaTiO3 (P4mm): band gap 3.2 eV (undoped).", "Measured on BaTiO3 (P4mm): band gap 3.2 eV.", "Measured on BaTiO3 (tetragonal, P4mm): density 6.02 g/cm³ (calculated from crystal structure).", "Measured on BaTiO3 (perovskite, P4mm): density 6.02 g/cm³.", "Measured on BaTiO3 (tetragonal, P4mm): density 6.06 g/cm³ (single crystal, 299 K).", "Measured on BaTiO3 (P4mm): formation enthalpy -1659.8 kJ/mol (298 K).", "Measured on BaTiO3 (tetragonal, P4mm): smallest direct gap 3.13 eV (single crystal, 298 K, from k^2 extrapolation, optical absorption edge).", "Measured on BaTiO3 (P4mm): smallest direct gap 3.05 eV (298 K, optical absorption).", "Measured: volume 12.84 Å³/atom (diffraction)."], "notes_on_the_results": {"notes": ["Through its 12 O, Ba shares faces with 6 Ba and 8 Ti, and corners with 12 Ba. Through its 6 O, Ti shares faces with 8 Ba, and corners with 6 Ti (Ti–O–Ti 171°).", "The BaTi₂O₅ in the mixture lies 4 meV per atom below a measured form, which is in space group C2 (COD 2013673).", "Another structure of this formula, a measured one (COD 9014492) in space group Amm2, is level with the crystal, and has nearly the same volume.", "The relaxed crystal is itself among the listed phases, one from the Materials Project, and the Materials Project or the COD lists a sample in its space group.", "No moments survive from a start with parallel spins.", "The band gap is indirect, from the zone-boundary point k = (0, 0, 1.5) to Γ. The least direct gap lies at a point near k = (0.07, 0.04, 0.01). Here k is in the reciprocal axes of the conventional cell."]}, "run_times": {"relaxation_and_ground_state": ["The learned potential PET-MAD, first guess at the structure, which DFT may not use (5 atoms): 10 s on 4 vCPUs (AMD EPYC).", "r²SCAN single point (5 atoms, 128 k-points, spin-polarised): 9 s on 4 vCPUs (AMD EPYC).", "r²SCAN relaxation, 2 runs (5 atoms): 10 s (128 k-points, 6 steps) and 12 s (9×9×9 k-mesh, 2 steps) on 4 vCPUs (AMD EPYC).", "r²SCAN single point with band energies, 4 runs (5 atoms, 128 k-points): from 3 s (bands at 19 k-points) to 10 s (bands at 99 k-points) on 4 vCPUs (AMD EPYC), summing to 23 s.", "Together these used 4.3 vCPU-minutes."]}}